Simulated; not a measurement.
{"formula": "InSb", "space_group": "F-43m", "property": "a calculation that gave no result", "of": {"calculation": "a search for hops in a learned potential", "settings": {"ion": "Sb", "by": "interstitial"}}, "method": {"name": "a search for hops in a learned potential, for the crystal as relaxed in r²SCAN+rVV10", "program": "UPET 0.3.1, and the DFT code"}, "notes": ["The remaining notes are on the crystal's structure and ground state.", "With spin–orbit coupling a gap in r²SCAN+rVV10 is usually too narrow, so it needn't be nearer the real one than the gap without."], "caution": "The crystal's structure or ground state is in some doubt; see the notes after the results.", "structure": {"cell": {"a": 6.522}, "sites": [["In", "4a", 0, 0, 0], ["Sb", "4c", 0.25, 0.25, 0.25]], "relaxed_in": "r²SCAN+rVV10", "starting_structure": "a measured one from the Crystallography Open Database"}, "ground_state": {"method": "r²SCAN+rVV10", "program": "dft", "energy_above_hull_meV_per_atom": 0, "magnetic_order": "none"}, "notes_on_the_results": {"notes": ["No barrier is given for interstitial Sb, since the learned potential PET-MAD lets the extra Sb bond to another, as a neutral atom would and an ion wouldn't, so it may have missed the ion's own hops. So DFT had no sound path to calculate. The search ran in the learned potential PET-MAD, in a supercell of 54 atoms that repeats every 13.8 Å, with the crystal's lattice held. The interstitial and its saddles were then relaxed again in a cell of 324 atoms (24.0 Å), whose energies are given. The potential has no notion of charge. The interstitial can rest in several forms. Form A is at (0.00, 0.00, 0.50), with 4 Sb at 2.95 Å and 6 In at 3.36 Å. Form B, which is 0.05 eV higher, is a pair of Sb atoms 2.78 Å apart that share one Sb site. Form C, which is 0.11 eV higher, is at (0.19, 0.19, 0.69), with 3 Sb at 2.96 Å and 4 In at 3.03 to 3.30 Å. Energies are counted from the interstitial's lowest form. The interstitial's lowest hops are one from form C to form C, of 1.06 Å along ⟨110⟩, with its saddle at 0.16 eV; one from form A to form B, in which 2 atoms move together, by 1.57 and 1.22 Å, at 0.32 eV; one from form B to form C, in which 2 atoms move together, by 2.03 and 1.57 Å, at 0.39 eV; one from form A to form C, of 2.17 Å along ⟨111⟩, at 0.54 eV. Of 6 candidate hops, 4 were followed to a saddle. As the potential relaxes them, without DFT, the hops that it followed to a saddle cross the crystal in all three directions at 0.32 eV. That figure doesn't count as a value. Every barrier, place, length and energy here, but the perfect crystal's, comes from structures that the learned potential relaxed and DFT didn't. In the supercell the potential has 0.31 eV for the saddle that limits its own easiest path, and on the same structures, with no atom moved, a second potential, PET-OMat, has 0.08 eV.", "The remaining notes are on the crystal's structure and ground state.", "In r²SCAN+rVV10, a gap as narrow as this crystal's is often half the real one, or less."]}, "run_times": {"this_calculation": ["The learned potential PET-MAD, relaxations and nudged elastic bands for an interstitial's hops (55 atoms, at least 4 paths, minima and saddles relaxed again with 325 atoms): 65 s on 16 vCPUs (Intel Xeon)."]}}